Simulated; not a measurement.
{"formula": "Mg3Al5", "space_group": "P6_3/mmc", "property": "relaxed structure and formation energy", "method": {"name": "r²SCAN", "program": "dft", "known_error": "On alloys and other crystals with few anions or none in our tests, it missed measured formation enthalpies by 0.05 eV per atom and volumes by 1.5% on average. Its competing phases and elements may have used any of our builds. Put on one zero, their energies agreed within 0.13 meV per atom in nine of ten, but about one magnetic run in fifty ended in another state."}, "notes": ["A learned potential took the relaxation's first steps, and DFT finished it. No distortion of lower symmetry was looked for, except any that an order of spins or orbitals brings, so the crystal may be unstable against one.", "The hull is built from a list of measured and predicted phases of these elements, in the same method. Most of those were relaxed by a learned potential and then loosely by DFT, which in a few left the potential's cell as it was.", "The states at the Fermi level are averaged over about 0.1 eV.", "A label such as Mg1 counts that element's sites, in the structure's order.", "The formation energy is relative to hcp Mg and fcc Al.", "Our list of phases has no other structure of this formula, so none was compared."], "values": {"formation_energy_eV_per_atom": 0.075, "energy_above_hull_meV_per_atom": 88, "cohesive_energy_eV_per_atom": 2.81, "band_gap_eV": 0.0, "states_at_fermi_level_per_eV_per_atom": 0.29, "unenhanced_sommerfeld_coefficient_mJ_per_K2_per_mol_of_atoms": 0.68, "density_g_per_cm3": 2.2, "volume_Å3_per_atom": 19.61, "magnetic_order": "none", "dimensions_of_bonding": 3, "is_polar": false, "nearest_neighbours_Å": {"Al–Al": 2.6, "Mg–Al": 2.75}, "neighbours": {"Mg1": "6 Al at 3.22 Å and 6 Mg at 3.51 Å", "Mg2": "10 Al (1 at 2.75, 6 at 3.04 and 3 at 3.14 Å) and 4 Mg (1 at 3.01 and 3 at 3.51 Å)", "Al1": "3 Al at 2.71 Å and 7 Mg (1 at 2.75, 3 at 3.14 and 3 at 3.22 Å)", "Al2": "6 Al (2 at 2.60, 2 at 2.69 and 2 at 2.71 Å) and 4 Mg at 3.04 Å"}, "lowest_mixture_of_other_formulas": [{"formula": "MgAl2", "space_group": "P6_3/mmc", "share_of_atoms": 0.844, "formation_energy_eV_per_atom": -0.012, "structure_is_from": "the Materials Project"}, {"formula": "Mg3Al2", "space_group": "P4_132", "share_of_atoms": 0.156, "formation_energy_eV_per_atom": -0.018, "structure_is_from": "OQMD"}], "energy_above_that_mixture_meV_per_atom": 88}, "structure": {"cell": {"a": 5.289, "c": 12.949}, "sites": [["Mg", "2a", 0, 0, 0], ["Mg", "4f", "1/3", "2/3", 0.1339], ["Al", "4f", "1/3", "2/3", 0.5782], ["Al", "6h", 0.8361, 0.6722, 0.25]], "relaxed_in": "r²SCAN", "before_relaxation": {"source": "a guess, made by putting other elements into another crystal's structure, and relaxing or resizing it with learned potentials", "space_group": "P6_3/mmc", "cell": {"a": 5.278, "c": 12.881}, "sites": [["Mg", "2a", 0, 0, 0], ["Mg", "4f", "1/3", "2/3", 0.1339], ["Al", "4f", "1/3", "2/3", 0.5769], ["Al", "6h", 0.836, 0.672, 0.25]]}}, "notes_on_the_results": {"notes": ["The relaxed crystal is itself among the listed phases, one built by analogy with a form of Ba₃Al₅.", "No moments survive from a start with parallel spins.", "Its electrons could fill whole bands, but these overlap the next by at least 1.96 eV."]}, "run_times": {"relaxation_and_ground_state": ["The learned potential PET-MAD, first guess at the structure, which DFT may not use (16 atoms): 17 s on 4 vCPUs (AMD EPYC).", "r²SCAN single point, 3 runs (16 atoms): from 5 s (147 k-points, light settings) to 9 s (50 k-points, spin-polarised) on 4 vCPUs (AMD EPYC), summing to 22 s.", "r²SCAN relaxation, 2 runs (16 atoms, 5 steps): 7 s (147 k-points) and 11 s (400 k-points) on 16 vCPUs (AMD EPYC).", "r²SCAN single point with band energies (16 atoms, 192 k-points, bands at 82 k-points): 7 s on 16 vCPUs (AMD EPYC).", "Together these used 9.3 vCPU-minutes."]}}